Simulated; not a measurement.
{"formula": "CdSiAs2", "space_group": "I-42d", "property": "orbital make-up of the electronic states", "method": {"name": "r²SCAN, with Löwdin's projections of the states", "program": "our DFT code", "known_error": "In our tests on 61 crystals, our DFT code and VASP agreed within 0.05 eV on a centre and 1 point on a share nine times in ten, but another choice of orbitals often changes a share by 10 to 60% of itself, and typically moves a centre by 0.1 eV, or by 0.3 for an early metal's d and 0.7 for a metal's p."}, "notes": ["Our DFT code projects the states on free atoms' orbitals, made orthogonal by Löwdin's method, and our own script averages over energy, so counts and shares are approximate.", "A shell's centre is the mean energy of the middle 80% of its filled states, over all its element's atoms, and its marks are the means around their 10% and 90% points. Its count includes its share of the bonds, so a formally empty shell has one too.", "In our tests against measurement (in arXiv:1505.05245 and arXiv:2007.11150), r²SCAN put the d states of Zn and Cd 1.6 to 3.2 eV too high.", "Energies are from the valence-band top, and states are counted down to −17 eV. A shell may have gaps between its marks, so its centre is a mean and needn't be a level. Weight in a distant band can pull a mark far out, and the centre too.", "The shares of the highest filled and the lowest empty state are means over any states that are degenerate with them. Those within 0.3 eV can differ, since a flatter band nearby can outweigh that state."], "caution": "Some of these results are doubtful; see the notes after them.", "structure": {"cell": {"a": 5.918, "c": 10.934}, "sites": [["Cd", "4a", 0, 0, 0], ["Si", "4b", 0, 0, 0.5], ["As", "8d", 0.2905, 0.25, 0.125]], "relaxed_in": "r²SCAN", "starting_structure": "a calculated one from the Materials Project"}, "values": {"filled_shells": {"Cd 4d": {"electrons_per_atom": 10.0, "centre_eV": -8.52, "lower_mark_eV": -8.8, "upper_mark_eV": -8.2}, "Si 3p": {"electrons_per_atom": 2.4, "centre_eV": null, "lower_mark_eV": null, "upper_mark_eV": -1.9}, "As 4s": {"electrons_per_atom": 1.6, "centre_eV": -10.91, "lower_mark_eV": -12.7, "upper_mark_eV": -4.8}, "As 4p": {"electrons_per_atom": 4.0, "centre_eV": -2.79, "lower_mark_eV": -6.7, "upper_mark_eV": -0.7}}, "shares_within_0.3_eV_of_the_valence_band_top_percent": {"As 4p": 88, "Si 3p": 3, "Cd 4d": 3, "As 4s": 1, "the rest": 6}, "shares_within_0.3_eV_of_the_conduction_band_bottom_percent": {"As 4s": 31, "As 4p": 12, "Si 3p": 5, "the rest": 52}, "shares_of_the_highest_filled_state_percent": {"As 4p": 91, "Cd 4d": 3, "Si 3p": 2, "the rest": 5}, "shares_of_the_lowest_empty_state_percent": {"As 4s": 38, "As 4p": 4, "the rest": 58}}, "ground_state": {"method": "r²SCAN", "program": "our DFT code", "energy_above_hull_meV_per_atom": 0, "magnetic_order": "none"}, "notes_on_the_results": {"notes": ["Part of Si 3p lies far down, among the s bands, which pull its lower mark down to −11.4 eV, and can pull its centre too, which comes out at −5.14 eV, so neither is given as a value.", "At the conduction-band bottom the band is so light that few k-points lie near it, so the shares within 0.3 eV of it may be off by 10 points.", "The rest of the states lies in shells that aren't named, such as most elements' outer s, or in no orbital, as between the atoms. At the conduction-band bottom it is so large that the named shells are a poor description. Most metals' empty p shells aren't projected on, so their neighbours' counts and shares take in part of that weight.", "The remaining notes are on the crystal's structure and ground state.", "At its size, the gap in r²SCAN is typically 20 to 40% too narrow, by our tests, and can be under half the real one."]}, "run_times": {"this_property": ["Our DFT code, r²SCAN single point with density of states (8 atoms, 5×5×5 k-mesh, 11×11×11 k-mesh for the density of states): 24 s on 16 vCPUs (AMD EPYC)."]}}